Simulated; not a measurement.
{"formula": "ZnSb", "space_group": "Pbca", "property": "the gap in a hybrid made for molecules, with unscreened exchange at long range", "method": {"name": "a long-range corrected hybrid, starting from the crystal as relaxed in r²SCAN", "program": "dft", "settings": {"hybrid": "LC-wPBE"}, "run_in": "LC-ωPBE", "as_run": ["The DFT code calculated the crystal as relaxed in r²SCAN, with no atom moved, in LC-ωPBE, which has no exact exchange at short range and 100% at long range, on PBE."], "in_general": "CAM-B3LYP (Yanai et al., 2004) and LC-ωPBE (Vydrov and Scuseria, 2006) lack a crystal's screening. Spin–orbit coupling and zero-point motion are left out. Allowing for those, in our tests CAM-B3LYP's gaps were 1 to 3 eV too wide in semiconductors and main-group oxides, and LC-ωPBE's 4 to 5, reaching 5 and 7 with partly filled d shells. CAM-B3LYP was within about 1 eV in alkali halides and alkaline-earth fluorides. The DFT code gives the levels and the moments. Our own scripts find the band edges, taking levels between the k-mesh's points from a like hybrid of shorter range."}, "notes": ["The DFT code calculated the crystal as relaxed in r²SCAN, with no atom moved, in LC-ωPBE, which has no exact exchange at short range and 100% at long range, on PBE."], "values": {"band_gap_by_LC-ωPBE_in_eV": 4.37}, "structure": {"cell": {"a": 6.22, "b": 7.729, "c": 8.138}, "sites": [["Zn", "8c", 0.0366, 0.1041, 0.1269], ["Sb", "8c", 0.1416, 0.5832, 0.8914]], "relaxed_in": "r²SCAN", "starting_structure": "a measured one from the Crystallography Open Database"}, "notes_on_the_results": {"notes": ["Band gap (LC-ωPBE): 4.37 eV, indirect, from a point near k = (0.43, 0, 0) to a point near k = (0.27, 0.24, 0.12). At their nearest, the two edges' k-points lie 0.27 Å⁻¹ apart. The least direct gap is 4.85 eV, at a point near k = (0.47, 0, 0). r²SCAN's own gap is 0.36 eV, and its least direct gap is 0.66 eV. Here k is in the reciprocal axes of the conventional cell."]}, "run_times": {"this_calculation": ["LC-ωPBE single point (16 atoms, 54 k-points): 2.3 min on 16 vCPUs (AMD EPYC).", "The DFT code, double-range-separated hybrid single point with band energies (16 atoms, 54 k-points, bands at 10 k-points): 7.2 min on 16 vCPUs (AMD EPYC).", "Together these used 2.5 vCPU-hours."]}}